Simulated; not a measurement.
{"material": "amorphous Si₆₈Al₁₈P₁₄ oxide", "family": "silicate glasses and oxynitrides", "design": {"base": "Si", "second": "P", "second_percent": 14, "third": "Al", "third_percent": 18, "fourth": null, "fourth_percent": 0, "nitrogen": 0}, "nominal_atomic_percent": {"Al": 6.04, "O": 66.44, "P": 4.7, "Si": 22.82}, "method": "One cell of this glass, which learned potentials quenched from the melt and DFT then relaxed. One cell's values scatter about the glass's. Springs kept the hot anions from pairing. So fast a quench leaves more disorder than a real glass has, and the composition may really crystallise or unmix. VASP then calculated the cells in r²SCAN+rVV10 at one k-point, without spin. A cell counts as relaxed if no force is over 0.15 eV/Å. A learned potential proposes how the ions follow a strain or a field, and directions in which it slides are pinned. That can leave one cell's modulus a fifth too high. The moduli are Voigt's averages, an upper bound. Neighbours are counted within 1.32 times the cation's usual distance to its three nearest anions, and their means are over the cations. The mean bond length averages each kind of bond's median. The formation energy is from the elements' crystals and molecules, whose runs had their own cutoff and k-meshes, with no correction. The electrons' responses are plain r²SCAN's. The spectrum is of independent electrons on a finer mesh, with the empty bands raised by HSE06's shift. Tauc's line is fitted where α is 30,000 to 200,000 per cm, and no gap is given where it ends well below the cells' lowest transitions. The index is at 633 nm, from ε∞ in a finite field, with that spectrum's dispersion.", "check_against_measurements": {"summary": "Against measurements on dense films and bulk glasses of oxides and oxynitrides, this method's mean error, and its root-mean-square error in a change, were: density 1% low and 5% (45 cases); Young's modulus 18% low and 21% (29 cases); index 1% high and 3% (34 cases); dielectric constant κ 3% low and 37% (76 cases); Tauc gap 13% low and 23% (31 cases, and 1 with no value). Over amorphous materials of all sorts, they were 1% high and 2% for 50 bond lengths, and 1% high and 13% for 53 coordination numbers. No formation energy or thermal conductivity was compared.", "properties": {"density": {"bar": "met", "least_change_taken_as_resolved": "12%"}, "Young's modulus": {"bar": "missed, with an error in a change of 21% (23% among films), against a bar of 11% and 64% for predicting no change", "least_change_taken_as_resolved": "26%"}, "refractive index": {"bar": "missed, with an error in a change of 4.1% among films, against a bar of 3.5% and 19% for predicting no change", "least_change_taken_as_resolved": "7%"}, "dielectric constant κ": {"bar": "missed, with an error in a change of 37% (45% among films), against a bar of 15% and 90% for predicting no change", "least_change_taken_as_resolved": "57%"}, "Tauc gap": {"bar": "missed, with an error in a change of 23%, against a bar of 9% and 39% for predicting no change", "least_change_taken_as_resolved": "26%"}, "mean bond length": {"bar": "missed, with an error in a change of 2.7% among films, against a bar of 2% and 22% for predicting no change", "least_change_taken_as_resolved": "4%"}, "mean coordination number": {"bar": "missed, with an error in a change of 13% (15% among films), against a bar of 10% and 69% for predicting no change", "least_change_taken_as_resolved": "17%"}}}, "atoms_in_the_cell": {"Al": 5, "O": 66, "P": 5, "Si": 23}, "density_g_per_cm3": 2.215, "youngs_modulus_gpa": 54.682, "mean_coordination": 4.0, "mean_bond_length_angstrom": 1.629, "formation_energy_ev_per_atom": -2.847, "static_dielectric_constant": 4.009, "refractive_index": 1.463, "tauc_gap_ev": 7.344, "bulk_modulus_gpa": 29.473, "shear_modulus_gpa": 22.96, "electronic_dielectric_constant": 2.119, "hse06_gap_between_levels_at_gamma_ev": 6.395, "failures": [], "structure_from_the_learned_potential": {"cubic_cell_side_angstrom": 11.415, "positions_angstrom": {"Al": [[10.639, 3.438, 8.782], [1.2, 6.935, 6.578], [0.428, 1.12, 6.6], [1.315, 3.204, 3.446], [10.035, 6.496, 1.897]], "O": [[2.847, 6.385, 6.709], [3.742, 7.878, 11.011], [1.015, 8.496, 7.24], [3.996, 1.653, 10.004], [10.97, 6.09, 0.549], [2.224, 4.06, 5.662], [3.399, 6.002, 4.168], [3.989, 5.193, 11.203], [1.695, 0.917, 5.322], [10.934, 7.2, 9.516], [5.907, 0.595, 11.372], [10.183, 0.203, 3.361], [10.429, 7.801, 2.984], [8.35, 0.655, 10.375], [3.915, 4.36, 2.27], [10.291, 1.058, 5.82], [7.795, 5.835, 6.664], [5.938, 11.255, 2.88], [8.366, 2.935, 11.37], [9.51, 2.837, 3.049], [7.332, 5.202, 10.825], [6.768, 3.536, 6.876], [6.951, 8.963, 3.489], [9.167, 3.84, 7.984], [5.347, 5.186, 8.28], [1.428, 4.776, 2.845], [5.967, 10.556, 5.287], [7.286, 8.385, 6.07], [0.438, 2.1, 2.469], [11.326, 4.593, 9.796], [6.886, 7.706, 11.202], [5.842, 5.955, 1.457], [6.015, 1.667, 4.659], [8.726, 7.669, 8.168], [2.827, 2.249, 3.602], [2.649, 9.694, 1.334], [11.41, 3.551, 4.816], [1.72, 6.32, 10.508], [10.094, 5.464, 3.604], [5.832, 3.447, 0.679], [6.384, 2.962, 9.634], [10.298, 2.09, 9.959], [10.367, 9.6, 8.32], [4.019, 10.422, 10.695], [5.158, 9.222, 1.444], [7.645, 9.878, 1.111], [8.509, 10.531, 4.994], [0.395, 2.808, 7.349], [8.378, 6.426, 1.556], [9.81, 1.234, 0.923], [0.805, 11.218, 7.607], [6.081, 0.658, 8.751], [0.691, 6.928, 4.892], [4.622, 2.792, 7.693], [3.341, 0.705, 1.079], [0.872, 11.412, 0.751], [6.949, 9.949, 9.976], [8.858, 3.877, 5.373], [10.959, 10.009, 5.625], [2.011, 11.308, 3.057], [9.606, 7.34, 5.574], [4.734, 4.546, 5.892], [2.758, 6.651, 1.599], [0.258, 5.401, 6.975], [9.218, 8.81, 10.574], [3.962, 0.149, 4.483]], "P": [[2.11, 11.154, 1.458], [5.38, 4.154, 7.254], [5.574, 0.326, 4.344], [9.266, 1.74, 10.995], [2.623, 0.86, 4.141]], "Si": [[0.125, 6.021, 10.469], [8.38, 7.32, 6.64], [3.322, 5.338, 5.635], [10.371, 1.543, 2.469], [9.877, 3.927, 4.176], [0.13, 9.81, 7.196], [4.281, 0.541, 11.147], [10.002, 11.153, 4.942], [2.835, 5.51, 2.742], [10.628, 7.019, 4.358], [3.933, 9.231, 0.39], [6.447, 9.809, 2.207], [7.25, 9.55, 4.983], [5.224, 2.036, 8.989], [6.824, 0.113, 10.089], [9.85, 8.317, 9.145], [3.013, 6.481, 11.397], [7.724, 9.06, 11.094], [7.152, 6.333, 0.581], [0.726, 4.063, 6.286], [4.886, 4.708, 1.06], [8.214, 4.288, 6.797], [6.954, 3.659, 10.944]]}}, "structure_relaxed_by_dft": {"cubic_cell_side_angstrom": 11.429, "positions_angstrom": {"Al": [[10.644, 3.43, 8.787], [1.188, 6.935, 6.572], [0.435, 1.123, 6.601], [1.308, 3.212, 3.454], [10.048, 6.501, 1.898]], "O": [[2.829, 6.375, 6.726], [3.739, 7.882, 11.034], [1.01, 8.501, 7.219], [4.005, 1.656, 10.024], [10.975, 6.063, 0.553], [2.209, 4.056, 5.667], [3.4, 6.001, 4.187], [4.003, 5.195, 11.227], [1.706, 0.918, 5.328], [10.957, 7.214, 9.548], [5.914, 0.598, 11.393], [10.203, 0.197, 3.356], [10.437, 7.807, 2.983], [8.36, 0.656, 10.405], [3.927, 4.372, 2.284], [10.313, 1.061, 5.815], [7.806, 5.842, 6.683], [5.924, 11.256, 2.873], [8.381, 2.944, 11.37], [9.515, 2.831, 3.051], [7.345, 5.214, 10.843], [6.768, 3.544, 6.872], [6.961, 8.975, 3.495], [9.173, 3.828, 7.984], [5.36, 5.19, 8.286], [1.431, 4.787, 2.862], [5.983, 10.588, 5.28], [7.312, 8.407, 6.08], [0.437, 2.11, 2.478], [11.33, 4.601, 9.786], [6.893, 7.723, 11.211], [5.857, 5.966, 1.459], [6.071, 1.674, 4.622], [8.762, 7.672, 8.173], [2.823, 2.271, 3.616], [2.658, 9.71, 1.346], [11.414, 3.554, 4.817], [1.719, 6.306, 10.54], [10.105, 5.464, 3.595], [5.85, 3.454, 0.693], [6.39, 2.979, 9.651], [10.302, 2.096, 9.97], [10.394, 9.606, 8.331], [4.033, 10.433, 10.722], [5.165, 9.21, 1.448], [7.646, 9.894, 1.109], [8.521, 10.552, 4.99], [0.374, 2.814, 7.351], [8.394, 6.457, 1.548], [9.824, 1.251, 0.916], [0.806, 11.232, 7.607], [6.1, 0.674, 8.766], [0.69, 6.923, 4.885], [4.634, 2.799, 7.708], [3.327, 0.705, 1.075], [0.854, 11.402, 0.802], [6.962, 9.97, 9.989], [8.87, 3.895, 5.375], [10.966, 10.021, 5.63], [2.05, 11.334, 3.073], [9.623, 7.335, 5.582], [4.725, 4.543, 5.914], [2.77, 6.651, 1.608], [0.235, 5.412, 6.964], [9.226, 8.824, 10.582], [3.988, 0.203, 4.502]], "P": [[2.111, 11.163, 1.477], [5.386, 4.155, 7.267], [5.598, 0.34, 4.334], [9.274, 1.745, 11.007], [2.64, 0.879, 4.154]], "Si": [[0.122, 6.017, 10.487], [8.393, 7.328, 6.648], [3.314, 5.33, 5.651], [10.387, 1.54, 2.465], [9.881, 3.928, 4.172], [0.131, 9.823, 7.197], [4.284, 0.541, 11.17], [10.015, 11.168, 4.937], [2.842, 5.514, 2.755], [10.638, 7.023, 4.357], [3.937, 9.238, 0.398], [6.448, 9.814, 2.209], [7.26, 9.57, 4.987], [5.233, 2.044, 9.009], [6.831, 0.118, 10.107], [9.872, 8.327, 9.161], [3.021, 6.48, 11.419], [7.732, 9.077, 11.106], [7.162, 6.352, 0.578], [0.706, 4.067, 6.289], [4.902, 4.714, 1.073], [8.218, 4.291, 6.8], [6.963, 3.671, 10.963]]}}, "run_times": ["melt and quench on the learned potential PET-MAD-S 1.6 (with VASP's single points, to correct its pressure), 6 runs (98 to 104 atoms): 2,815 to 5,354 s each on 4 vCPUs (AMD EPYC, Intel Xeon).", "r²SCAN+rVV10 relaxation in VASP, 6 runs (98 to 104 atoms): 199 to 498 s each on 16 vCPUs (AMD EPYC, Intel Xeon).", "r²SCAN response to a field in VASP, 4 runs (98 to 104 atoms): 807 to 1,874 s each on 16 vCPUs (AMD EPYC, Intel Xeon).", "r²SCAN response to a field in VASP (again, by damped steps, as the Born charges had missed their sum rule), 4 runs (98 to 104 atoms): 1,367 to 2,375 s each on 16 vCPUs (AMD EPYC).", "r²SCAN+rVV10 force constants in VASP, 4 runs (98 to 104 atoms): 586 to 786 s each on 16 vCPUs (AMD EPYC).", "r²SCAN+rVV10 elastic constants in VASP, 6 runs (98 to 104 atoms): 750 to 1,299 s each on 16 vCPUs (AMD EPYC, Intel Xeon).", "HSE06 levels in VASP, 4 runs (98 to 104 atoms): 154 to 225 s each on 16 vCPUs (AMD EPYC, Intel Xeon).", "r²SCAN optical spectrum in VASP, 4 runs (98 to 104 atoms): 403 to 914 s each on 16 vCPUs (AMD EPYC, Intel Xeon)."]}